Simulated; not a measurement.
{"formula": "NbMn2Pd9", "space_group": "P4/mmm", "property": "altermagnetism and spin splitting", "method": {"name": "r²SCAN", "program": "dft", "known_error": "Its classing of a given order agreed with a second analysis for all 137 antiferromagnets in our tests, so it is as sure as the calculated order and structure."}, "notes": ["In the calculated order, spins are opposed in all of the Mn–Mn pairs at 3.79 Å and in none at 3.92 Å. The real crystal's pattern can be another.", "The remaining notes are on the crystal's structure and ground state.", "r²SCAN can give a metal moments that are too large, or that the real one lacks, and can choose the wrong order."], "caution": "The crystal's structure or ground state is in some doubt; see the notes after the results.", "values": {"is_altermagnet": false, "largest_spin_moment_within_a_sphere_μB": 4.21}, "structure": {"cell": {"a": 3.918, "c": 11.745}, "sites": [["Nb", "1a", 0, 0, 0], ["Mn", "2g", 0, 0, 0.3386], ["Pd", "1c", 0.5, 0.5, 0], ["Pd", "2e", 0, 0.5, 0.5], ["Pd", "2h", 0.5, 0.5, 0.3315], ["Pd", "4i", 0, 0.5, 0.1638]], "relaxed_in": "r²SCAN", "starting_structure": "a calculated one from the Alexandria database"}, "ground_state": {"method": "r²SCAN", "program": "dft", "energy_above_hull_meV_per_atom": 14, "magnetic_order": "antiferromagnetic", "kind_of_order_is_decided_in_this_method": false}, "notes_on_the_results": {"notes": ["It isn't an altermagnet, since an inversion takes one spin's atoms to the other's, which makes the two spins' bands the same at every k-point. None of the orders that were searched is one.", "The remaining notes are on the crystal's structure and ground state.", "The magnetic order is undecided, since the lowest states are too close to rank with confidence."]}}